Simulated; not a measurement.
{"material": "amorphous SiO₂/largely crystalline HfO₂ with an oxide layer of 75% Dy and 25% Ba", "family": "dipole layers between amorphous silica and largely crystalline hafnia", "design": {"dopant": "Dy", "codopant": "Ba", "share": 25}, "added_cations_1e14_per_cm2": {"Ba": 1.81, "Dy": 5.44}, "method": "Learned potentials made this structure. NEP89 quenched the two films, and PET-MAD relaxed them, and then, with every mass set to 25 u, melted the middle of the stack at 5000 K, held it at 3200 K for 4.5 ps, cooled it to 1400 K in 9 ps and then to 100 K, and relaxed it. r²SCAN in our DFT code at 500 eV (PAW, Γ point, dipole correction) then relaxed it for up to 12 steps, towards 0.12 eV/Å. Atoms tagged 0 stayed where the potentials put them, and those tagged 2 moved as one body. The undoped stacks' and crystalline oxides' values were calculated beforehand in our DFT code, with the same PAW files. A threshold shift is the vacuum step of a blank, which is the same stack with a layer of HfO₂, less this stack's. The learned potential is poor for open 4f shells, so it melted Y in place of Dy, and only the DFT relaxation tells the two apart. There Dy is trivalent, with its 4f electrons held in the core, so their levels are left out of the gap.", "check_against_measurements": "This method missed its check: for six elements, differences between mean shifts were 0.32 V off, where 0.25 was allowed and predicting no change gives 0.44. That supports a large change's direction, and not its size. The other quantities are unchecked. No measured shift was compared for Ba. Measured with Dy alone, in other stacks: about −0.25 V from a 1 nm cap, of which an unknown share reached the interface (Van Elshocht et al., Journal of Vacuum Science and Technology B 27, 209, 2009).", "limits": "There is no silicon channel, gate metal or fixed charge, and the layer was put at the interface by hand. The potentials have no explicit long-range electrostatics. PET-MAD's energies favour large dipoles more than r²SCAN's do, so it probably exaggerates differences between layers. The slab's free faces can set its gap. The melt's height is fixed by an assumed volume for each oxide, which the added thickness mostly repeats.", "note": "This is one small glass. Its step scatters from glass to glass by 0.6 to 1.2 V, depending on the layer, so only the mean of many is a prediction. A state's shares are as our DFT code divides it among the atoms, and another division would give other shares.", "caution": "Some of these results are doubtful; see the notes after them.", "zero_of_the_shifts": "The blank only adds HfO₂ to HfO₂, which should shift nothing, yet its vacuum step lies 0.26 ± 0.05 V from that of the stack with no layer, for an unknown cause. So the zero of these shifts is unsure by about that much, and those from the blank were mostly more negative than the measured ones.", "threshold_shift_of_all_cells_V": {"mean": -0.667, "standard_error": 0.075, "cells": 128, "mean_from_the_stack_with_no_layer": -0.402}, "r2SCAN": {"vacuum_step_hafnia_less_silica_eV": -1.031, "slab_gap_eV": 4.022, "highest_filled_state_shares": {"O": 0.94, "Si": 0.03, "Hf": 0.0, "Dy": 0.03, "Ba": 0.0}, "lowest_empty_state_shares": {"O": 0.4, "Si": 0.0, "Hf": 0.6, "Dy": 0.0, "Ba": 0.0}, "threshold_shift_V": -0.892, "largest_force_left_eV_per_angstrom": 0.057, "dopants": {"Ba": {"effective_coordination_number": 4.89, "oxygen_bond_angstrom": 2.688, "share_of_its_oxygens_on_Si": 0.7, "share_of_its_oxygens_on_Hf": 0.4}, "Dy": {"effective_coordination_number": 5.01, "oxygen_bond_angstrom": 2.223, "share_of_its_oxygens_on_Si": 0.54, "share_of_its_oxygens_on_Hf": 0.5}}, "Si_O_Si_bridges": 40, "oxygens_on_one_Si": 16, "O_O_bonds": 0}, "structure_from_the_learned_potentials": {"cell_angstrom": [10.5, 10.5, 29.0], "elements": "O O O O O Si O Si O O O O Si O Si O Si O Si O O O O Si O Si Si Si O Si O O O Si O Si Si O Si Si O O Si O O Si O Si O O O O O O O Si Si O O O O Si O O O O O O Si O O Si O O O O Hf O Hf Hf Hf Hf O O O O O O O Hf O O O O O O Hf O Hf Hf O O O O O O Hf O O O O Hf O Hf O O O Hf O Hf O O O O Hf O O O O O Hf Hf Hf O O Hf Hf O O Hf O Hf Hf Hf Dy O Dy Ba O O Ba Dy O O O O Dy O O Dy O Dy O", "tags": "1110100010101001100111111110100100011111110100100011001110100000010000101121112222212122212111212212111121221121212122222211221222121111121121121111111111111111111", "positions_angstrom": [[5.03, 0.545, 10.633], [2.329, 7.621, 9.615], [5.328, 2.891, 11.423], [7.817, 4.798, 7.834], [7.487, 5.203, 18.052], [1.522, 1.25, 6.083], [5.402, 3.393, 7.577], [4.64, 0.647, 6.214], [4.252, 8.329, 17.698], [2.52, 8.545, 5.263], [4.335, 4.573, 9.661], [1.077, 5.396, 6.564], [5.01, 10.336, 9.158], [9.558, 6.74, 7.795], [8.636, 4.002, 6.678], [9.341, 1.009, 8.931], [1.803, 7.616, 11.202], [3.071, 0.876, 5.969], [10.462, 2.067, 8.436], [6.023, 5.318, 11.859], [0.663, 6.422, 11.443], [7.698, 7.012, 9.489], [6.337, 8.315, 11.473], [9.963, 5.345, 11.422], [3.094, 7.452, 12.134], [0.861, 10.082, 16.614], [7.168, 8.432, 10.138], [1.106, 8.886, 5.98], [8.694, 5.704, 12.338], [4.436, 5.568, 5.582], [0.708, 10.421, 5.52], [0.684, 2.693, 9.736], [4.964, 9.688, 5.581], [10.241, 6.297, 6.376], [1.336, 2.779, 5.478], [5.375, 9.018, 16.643], [4.76, 4.403, 11.279], [7.424, 1.448, 10.7], [6.054, 1.482, 11.567], [8.748, 0.583, 10.372], [1.167, 9.091, 11.402], [9.457, 5.054, 9.902], [2.011, 4.146, 6.11], [8.434, 9.504, 10.382], [1.316, 8.785, 7.607], [4.153, 4.334, 8.062], [1.761, 1.964, 12.113], [5.995, 3.208, 6.053], [0.04, 7.7, 5.598], [4.352, 5.691, 7.203], [0.053, 3.888, 11.97], [5.522, 0.151, 16.678], [7.597, 3.036, 5.947], [9.241, 5.176, 5.708], [3.346, 10.016, 9.317], [0.454, 2.444, 11.314], [7.204, 5.475, 13.052], [9.753, 3.099, 7.419], [6.855, 6.792, 13.895], [5.626, 4.54, 5.188], [3.855, 8.33, 7.502], [4.02, 8.399, 5.872], [4.667, 7.1, 5.136], [5.421, 1.825, 5.449], [1.115, 1.322, 7.628], [6.15, 9.211, 9.056], [2.792, 3.655, 7.463], [5.012, 0.698, 7.798], [2.661, 8.774, 8.524], [3.067, 4.83, 5.068], [3.48, 4.594, 12.194], [8.626, 5.834, 8.764], [2.139, 0.576, 16.565], [3.786, 2.814, 18.009], [2.243, 2.055, 23.931], [5.617, 5.387, 16.156], [4.104, 9.366, 19.815], [3.911, 5.413, 18.169], [7.493, 8.453, 23.504], [2.242, 5.866, 22.408], [0.493, 8.454, 23.506], [0.493, 3.202, 23.506], [7.493, 6.98, 22.116], [2.224, 3.07, 19.974], [0.492, 9.704, 21.921], [1.076, 8.49, 16.864], [0.494, 1.731, 22.116], [5.744, 7.308, 23.93], [0.493, 4.454, 21.923], [3.931, 4.208, 19.808], [9.241, 9.747, 23.877], [2.214, 8.397, 19.628], [2.235, 5.589, 20.25], [9.225, 5.314, 15.866], [9.242, 2.055, 23.93], [5.86, 3.115, 19.609], [3.994, 8.452, 23.507], [7.492, 1.73, 22.116], [7.392, 4.337, 16.128], [5.742, 5.866, 22.408], [5.881, 8.362, 19.796], [0.352, 0.167, 18.205], [5.746, 5.575, 20.269], [3.874, 2.785, 14.812], [2.242, 7.306, 23.932], [2.02, 0.39, 20.27], [5.742, 0.617, 22.405], [9.243, 7.306, 23.931], [5.781, 0.365, 20.268], [9.188, 8.492, 19.431], [3.991, 4.452, 21.925], [0.402, 9.412, 19.892], [7.492, 9.703, 21.92], [0.522, 4.383, 19.764], [3.991, 9.702, 21.922], [9.113, 3.074, 19.654], [2.24, 9.748, 23.88], [2.242, 0.617, 22.406], [0.493, 6.98, 22.117], [9.243, 0.618, 22.405], [5.742, 2.057, 23.931], [5.742, 4.498, 23.882], [7.548, 0.633, 18.353], [9.28, 5.503, 20.345], [7.492, 3.202, 23.506], [3.993, 1.73, 22.117], [0.603, 5.446, 18.068], [3.992, 6.979, 22.12], [7.49, 4.453, 21.923], [2.24, 4.497, 23.883], [7.554, 4.397, 19.866], [9.243, 5.867, 22.407], [2.218, 1.505, 18.556], [6.779, 8.337, 17.127], [6.04, 2.831, 16.689], [4.166, 4.039, 16.394], [0.231, 4.126, 16.383], [9.242, 4.496, 23.879], [3.948, 0.408, 18.617], [9.309, 1.645, 18.34], [5.743, 9.748, 23.879], [5.636, 1.54, 18.306], [7.539, 9.608, 19.806], [3.993, 3.202, 23.507], [2.695, 0.028, 11.541], [3.866, 10.071, 13.127], [5.818, 6.635, 18.259], [8.916, 1.65, 14.195], [6.299, 1.062, 13.096], [0.404, 3.111, 14.715], [8.852, 7.829, 15.719], [2.244, 3.698, 13.685], [9.312, 0.406, 20.286], [2.263, 4.75, 15.847], [8.837, 2.805, 16.712], [0.621, 2.809, 18.015], [4.709, 0.723, 14.662], [7.335, 4.164, 14.052], [5.005, 8.815, 15.101], [2.211, 6.924, 17.989], [9.827, 1.235, 11.481], [4.987, 7.918, 13.063], [10.078, 10.325, 15.679]]}, "structure_after_r2SCAN": {"cell_angstrom": [10.5, 10.5, 29.0], "elements": "O O O O O Si O Si O O O O Si O Si O Si O Si O O O O Si O Si Si Si O Si O O O Si O Si Si O Si Si O O Si O O Si O Si O O O O O O O Si Si O O O O Si O O O O O O Si O O Si O O O O Hf O Hf Hf Hf Hf O O O O O O O Hf O O O O O O Hf O Hf Hf O O O O O O Hf O O O O Hf O Hf O O O Hf O Hf O O O O Hf O O O O O Hf Hf Hf O O Hf Hf O O Hf O Hf Hf Hf Dy O Dy Ba O O Ba Dy O O O O Dy O O Dy O Dy O", "tags": "1110100010101001100111111110100100011111110100100011001110100000010000101121112222212122212111212212111121221121212122222211221222121111121121121111111111111111111", "positions_angstrom": [[5.011, 0.576, 10.598], [2.345, 7.615, 9.609], [5.414, 2.932, 11.345], [7.817, 4.798, 7.834], [7.375, 5.11, 17.866], [1.522, 1.25, 6.083], [5.402, 3.393, 7.577], [4.64, 0.647, 6.214], [4.151, 8.237, 17.541], [2.52, 8.545, 5.263], [4.308, 4.589, 9.644], [1.077, 5.396, 6.564], [5.009, 10.332, 9.148], [9.558, 6.74, 7.795], [8.636, 4.002, 6.678], [9.335, 1.008, 8.91], [1.788, 7.586, 11.185], [3.071, 0.876, 5.969], [10.462, 2.067, 8.436], [5.936, 5.395, 11.81], [0.594, 6.442, 11.414], [7.697, 7.002, 9.488], [6.36, 8.35, 11.463], [9.928, 5.338, 11.388], [3.034, 7.3, 12.134], [0.781, 9.965, 16.442], [7.176, 8.43, 10.12], [1.106, 8.886, 5.98], [8.631, 5.682, 12.263], [4.436, 5.568, 5.582], [0.708, 10.421, 5.52], [0.685, 2.691, 9.73], [4.964, 9.688, 5.581], [10.241, 6.297, 6.376], [1.336, 2.779, 5.478], [5.278, 8.923, 16.5], [4.734, 4.398, 11.244], [7.435, 1.402, 10.718], [6.038, 1.486, 11.543], [8.754, 0.56, 10.347], [1.191, 9.078, 11.382], [9.46, 5.02, 9.866], [2.011, 4.146, 6.11], [8.466, 9.478, 10.338], [1.316, 8.785, 7.607], [4.153, 4.334, 8.062], [1.737, 1.968, 12.094], [5.995, 3.208, 6.053], [0.04, 7.7, 5.598], [4.352, 5.691, 7.203], [0.028, 3.892, 11.943], [5.408, 0.05, 16.538], [7.597, 3.036, 5.947], [9.241, 5.176, 5.708], [3.343, 10.02, 9.299], [0.432, 2.448, 11.302], [7.146, 5.457, 12.975], [9.753, 3.099, 7.419], [6.837, 6.761, 13.85], [5.626, 4.54, 5.188], [3.855, 8.33, 7.502], [4.02, 8.399, 5.872], [4.667, 7.1, 5.136], [5.421, 1.825, 5.449], [1.115, 1.322, 7.628], [6.154, 9.213, 9.046], [2.792, 3.655, 7.463], [5.012, 0.698, 7.798], [2.661, 8.774, 8.524], [3.067, 4.83, 5.068], [3.441, 4.505, 12.141], [8.626, 5.834, 8.764], [2.068, 0.45, 16.375], [3.682, 2.707, 17.844], [2.134, 1.935, 23.732], [5.502, 5.295, 15.97], [3.991, 9.239, 19.626], [3.82, 5.309, 17.991], [7.384, 8.332, 23.305], [2.133, 5.746, 22.21], [0.384, 8.334, 23.307], [0.384, 3.082, 23.307], [7.384, 6.859, 21.917], [2.125, 2.954, 19.802], [0.383, 9.584, 21.722], [0.984, 8.373, 16.69], [0.385, 1.611, 21.917], [5.635, 7.188, 23.731], [0.384, 4.334, 21.724], [3.826, 4.096, 19.625], [9.132, 9.626, 23.678], [2.101, 8.279, 19.435], [2.125, 5.48, 20.044], [9.114, 5.211, 15.682], [9.133, 1.935, 23.731], [5.758, 3.019, 19.424], [3.885, 8.332, 23.308], [7.383, 1.61, 21.917], [7.278, 4.244, 15.965], [5.633, 5.746, 22.209], [5.776, 8.255, 19.622], [0.266, 0.05, 18.013], [5.64, 5.474, 20.077], [3.73, 2.692, 14.685], [2.134, 7.186, 23.733], [1.894, 0.276, 20.079], [5.633, 0.497, 22.206], [9.134, 7.186, 23.732], [5.691, 0.258, 20.069], [9.08, 8.382, 19.241], [3.882, 4.332, 21.726], [0.298, 9.292, 19.698], [7.383, 9.583, 21.721], [0.405, 4.257, 19.579], [3.882, 9.582, 21.724], [8.986, 2.96, 19.466], [2.131, 9.627, 23.681], [2.133, 0.497, 22.208], [0.384, 6.86, 21.918], [9.134, 0.498, 22.206], [5.634, 1.936, 23.732], [5.633, 4.378, 23.683], [7.445, 0.537, 18.162], [9.173, 5.392, 20.148], [7.384, 3.082, 23.307], [3.884, 1.61, 21.918], [0.469, 5.333, 17.901], [3.883, 6.859, 21.921], [7.382, 4.333, 21.724], [2.131, 4.377, 23.684], [7.455, 4.298, 19.676], [9.134, 5.747, 22.208], [2.116, 1.395, 18.384], [6.685, 8.257, 16.987], [5.922, 2.737, 16.51], [4.064, 3.946, 16.25], [0.089, 4.015, 16.239], [9.133, 4.376, 23.68], [3.842, 0.311, 18.47], [9.21, 1.519, 18.171], [5.634, 9.628, 23.68], [5.53, 1.431, 18.15], [7.431, 9.492, 19.602], [3.884, 3.082, 23.308], [2.66, 0.077, 11.463], [3.835, 9.976, 12.977], [5.711, 6.529, 18.082], [8.808, 1.523, 14.094], [6.201, 1.043, 13.072], [0.302, 2.985, 14.596], [8.789, 7.743, 15.54], [2.144, 3.692, 13.629], [9.21, 0.296, 20.08], [2.148, 4.686, 15.726], [8.724, 2.717, 16.556], [0.509, 2.692, 17.864], [4.563, 0.649, 14.571], [7.236, 4.1, 13.89], [4.886, 8.714, 14.973], [2.092, 6.778, 17.82], [9.837, 1.211, 11.448], [4.94, 7.843, 12.969], [9.99, 10.229, 15.518]]}, "notes_on_the_results": {"known_limit": "Where our DFT code holds a lanthanide's 4f shell in the core, it uses pslibrary's PAW files with an added f projector. That projector was set by agreement with VASP, so a repeat in VASP isn't wholly independent. "}, "run_times": ["melt and quench of 2 cells with the learned potential PET-MAD, 64 runs (163 atoms): 2,041 to 4,757 s each on 4 vCPUs (AMD EPYC, Intel Xeon).", "r²SCAN relaxation in our DFT code, 128 runs (163 atoms): 119 to 1,450 s each on 16 vCPUs (AMD EPYC, Intel Xeon).", "HSE06 single point in our DFT code, 4 runs (163 atoms): 458 to 1,595 s each on 16 vCPUs (AMD EPYC, Intel Xeon)."]}